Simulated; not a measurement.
{"formula": "BaSrMgP2", "space_group": "Cmc2_1", "property": "band gap under pressure", "method": {"name": "r²SCAN+rVV10, from cells of slightly less and more volume with the shape and atoms relaxed, at 0 K", "program": "dft", "known_error": "In our tests of r²SCAN on nine mostly stiff crystals without moments, the gap's dE/d ln V was on average 1.0 eV from the measured one and its dE/dP 7 meV per GPa, though a soft crystal's error per GPa can be many times that."}, "notes": ["The remaining notes are on the crystal's structure and ground state.", "The gap in r²SCAN+rVV10 is typically 20 to 30% too narrow, by our tests."], "values": {"gap_slope_with_pressure_meV_per_GPa": -48.7, "gap_slope_with_log_volume_eV": 2.16, "least_direct_gap_slope_with_log_volume_eV": 1.75, "hydrostatic_bulk_modulus_GPa": 44.4}, "structure": {"cell": {"a": 4.42, "b": 17.107, "c": 7.478}, "sites": [["Ba", "4a", 0, 0.203, 0], ["Sr", "4a", 0, 0.0341, 0.3181], ["Mg", "4a", 0, 0.4084, 0.1675], ["P", "4a", 0, 0.1631, 0.5862], ["P", "4a", 0, 0.445, 0.5211]], "relaxed_in": "r²SCAN+rVV10", "starting_structure": "a calculated one from the Open Quantum Materials Database"}, "ground_state": {"method": "r²SCAN+rVV10", "program": "dft", "energy_above_hull_meV_per_atom": 0, "band_gap_eV": 1.31, "magnetic_order": "none"}, "notes_on_the_results": {"notes": ["With 2% less and more volume (steps of 0.02 in ln V), and the shape and atoms relaxed, the pressure changes by +0.92 and −0.85 GPa, which is a bulk modulus of 44.4 GPa. Each 1% of volume changes a by 0.24%, b by 0.25% and c by 0.51%.", "The r²SCAN+rVV10 gap changes by −44 meV when squeezed and by +43 meV when stretched, so dE/d ln V is 2.16 eV and dE/dP is −48.7 meV per GPa.", "The least direct gap changes by −36 meV when squeezed and by +34 meV when stretched, so its dE/d ln V is 1.75 eV and its dE/dP is −39.5 meV per GPa."]}, "run_times": {"this_property": ["r²SCAN+rVV10 relaxation in a fixed cell, 6 runs (10 atoms, 160 k-points): from 17 s (2 steps) to 29 s (4 steps) on 16 vCPUs (AMD EPYC), summing to 2.2 min.", "r²SCAN+rVV10 single point with band energies, 3 runs (10 atoms): from 13 s (45 k-points, bands at 26 k-points) to 16 s (45 k-points, bands at 30 k-points) on 4 vCPUs (AMD EPYC), summing to 44 s.", "Together these used 38 vCPU-minutes."]}}